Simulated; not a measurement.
{"property": "core-level binding energies and their shifts (XPS)", "surface": "bare GaAs(110)", "species": "EtSH (ethanethiol), adsorbed whole. Its S is bonded to 1 Ga of the surface.", "structure_from": "r²SCAN+rVV10 in our DFT code relaxed it, after a search with a learned potential. It's the lowest structure found in which the adsorbate stays whole, and its reactions, which may lead lower, weren't searched for. In that functional it lies at -1.05 eV from the clean slab and the free adsorbate.", "series": ["Core levels after adsorption of ethyl compounds, EtX, on bare GaAs(110), changing the head group X", "Core levels after adsorption of EtSH on the bare (110) faces of zinc-blende semiconductors, changing the compound"], "slab": "The slab was cut from the bulk crystal, with 5 atomic layers and a bare, relaxed back. The lowest 2 are held. Here its cell has 30 Ga, 30 As, 2 C, S and 6 H in all, on 1.35 nm², which makes 0.74 of the added species per nm².", "definition": "A binding energy is the energy that takes one electron out of that atom's core shell, with the other electrons relaxed and the nuclei held, as in the main line of an X-ray photoelectron spectrum (XPS). It counts from the clean face's vacuum level, with the substrate's own lines held where they are on the clean face, as spectra are aligned in practice. A measured spectrum counts from the sample's Fermi level, and so lies several eV lower, so it's the distances between the lines here, the substrate's included, that compare with one. A shift is this line less the other, so that a positive one is a higher binding energy. Its initial-state part is the change in the depth of the shell's Kohn–Sham level without a hole, and its final-state part is the rest, which is negative where the hole is better screened. Satellites, multiplets and vibrations are left out.", "method": "Plane-wave PAW DFT in VASP 6.6.1, in r²SCAN, HSE06 and PBEsol, all on that one structure, with a cutoff of 450 eV, real-space projectors, Gaussian smearing of 0.05 eV, a shifted 2×2 mesh, and the Coulomb kernel cut off across the vacuum. The PAW files are Ga_d, As_GW, C, S_GW and H. Each energy is the difference of two self-consistent total energies, with and without the hole (ΔSCF). The hole is spherical and has no spin, and the rest of the core is frozen. The runs have no spin. The electron leaves the slab. Our own classical correction turns the thin slab, with a hole in every cell, into a thick solid with one hole. It treats the hole as a charge in a layered dielectric (after Komsa and Pasquarello, Phys. Rev. Lett. 110, 095505, 2013), whose permittivity is the slab's own answer to a field in r²SCAN. With a hole the bands' fillings are held, with few or no empty bands, so VASP's warnings of too few bands and of their order are expected. The energy is minimised until a step gains under 3 meV, or for at most 16 steps (twice, if those still gain over 30), in PBEsol from the ground state's orbitals, and then in each other functional from the last one's. That aims at the state which grows out of the ground state, though where the hole pulls an empty level down, electrons can drift into it. HSE06 took one point of that mesh, plus r²SCAN's change from there to the whole mesh. Charges are Bader's, from critic2, and count the hole's own. They're only a rough guide to a shift, since a hole makes its atom's basin swell, and the border between two atoms of one element moves easily. So a species' gain of Bader electrons overstates what the hole draws from the slab, most of all where its atom is bonded to the surface. A bond here is a distance within about 0.4 Å of the sum of two covalent radii.", "scale": "The calculation gives only differences, so each functional is made to match one measured line of each element, which no shift depends on: S 2p3/2 at 170.2 eV in H2S gas (as given by Jolly, 1980); C 1s at 290.84 eV in CH4 gas (as given by Wang and Chong, 2025); Ga 2p3/2 at 1116.4 eV from the Fermi level in gallium (as given by the X-Ray Data Booklet), with HSE06 made to match r²SCAN on GaMe3 gas instead; As 3d5/2 at 41.7 eV from the Fermi level in arsenic (as given by the X-Ray Data Booklet), with HSE06 made to match r²SCAN on AsH3 gas instead. ", "known_errors": "Our lab check was on bare and ended faces of Si, Ge, diamond and SiC, small organic molecules on Si and Ge, and bare III–V faces. r²SCAN missed 31 measured shifts between two lines of one element in one sample by 0.12 eV on average, or 25% of their mean size (HSE06 by 0.12 eV and PBEsol by 0.14 eV), and by 0.6 at most, and had the right sign in 24 of the 25 of 0.2 eV or more. It missed 6 distances between lines of unlike elements by 0.17 eV on average, or 0.06% (HSE06 by 0.16 eV and PBEsol by 0.24 eV), and by 0.3 at most. In a change of those from one species or surface to another it missed by 0.23 eV, or 25% of the changes' mean size. That met our own marks. It had no case like this one, with such a species on this sort of substrate, so these values' errors may be larger. The scale of Ga and As is set in a metallic crystal, and carries over to other materials less well. On such scales r²SCAN's binding energies of gases were off from measurements by -0.1 to +0.1 eV for Sn, -1.2 to -0.3 eV for Ti, -1.1 to -0.3 eV for Cr, +0.3 to +0.4 eV for Fe and +0.2 to +0.9 eV for Co (at most 0.3%), and no other element was tested. A distance between such a line and another element's has that error too, and shifts between like compounds should be surer. On the molecules by which we chose the PAW files, r²SCAN's shifts differed on average from those of all-electron PySCF, whose whole core relaxes, by 0.29 eV for S (6%; 6 molecules; 0.05 eV in the final-state part alone), 0.05 eV for C (1%; 10 molecules; 0.03 eV in the final-state part alone), 0.04 eV for Ga (2%; 4 molecules; 0.29 eV in the final-state part alone) and 0.07 eV for As (3%; 3 molecules; 0.03 eV in the final-state part alone). In tests on a few insulators and semiconductors, a line moved by 0.03 eV on average and 0.16 at most with the holes twice as far apart, at the same coverage (21 holes, in PBEsol); by 0.03 eV on average and 0.10 at most with a thicker slab (9 holes, in PBEsol); by 0.01 eV on average and 0.08 at most with a finer k-mesh (15 holes, in PBEsol); by 0.03 eV on average and 0.13 at most with a cutoff of 600 eV and exact projectors (9 holes, in r²SCAN). Between our thin slabs of one compound, the distance of the substrate's own lines from each other varies by up to about 0.4 eV (0.7 in SrTiO₃). No shift of a surface species from a free molecule was checked against measurements, and such a one also has the error of the face's vacuum level. The lines are for this coverage, and include the field of the species in the other cells. In three PBEsol tests outside metals, a quarter of the coverage moved a line by 0.14 to 0.37 eV, or 14 to 27% of the species' change to the vacuum level. A line also depends on its structure: bonds 0.02 Å shorter moved one molecule's Hf 4f by 0.22 eV.", "substrate": {"about": "Its own lines are of a hole on one atom near the clean slab's middle, which is only 4 Å under its outermost atoms, moved by their initial-state shifts to the mean of that element's atoms there.", "binding_energy_eV": {"Ga 2p3/2": {"r²SCAN": 1121.82, "HSE06": 1121.84, "PBEsol": 1121.66}, "As 3d5/2": {"r²SCAN": 45.7, "HSE06": 45.74, "PBEsol": 45.76}}, "electronic_permittivity_in_the_slab's_middle_in_r²SCAN": 12.1, "change_of_the_vacuum_level_from_the_clean_face's_in_r²SCAN_eV": -0.68}, "lines": [{"line": "S 2p3/2", "atom": "S1", "which_is": "S in EtSH, bonded to H and C, and to Ga of the surface", "atoms_like_it_with_itself": 1, "bond_lengths_ang": {"H": [1.37], "C": [1.83], "surface Ga": [2.5]}, "height_over_the_clean_face's_outermost_heavy_atom_ang": 1.6, "binding_energy_eV": {"r²SCAN": 168.55, "HSE06": 168.6, "PBEsol": 168.5}, "shifts": [{"from": "free EtSH's S bonded to H and C", "eV": {"r²SCAN": -0.62, "HSE06": -0.59, "PBEsol": -0.72}, "initial-state_part_in_r²SCAN_eV": 1.94, "final-state_part_in_r²SCAN_eV": -2.56}], "in_r²SCAN": {"bader_charge_without_and_with_the_hole_e": [-0.09, -0.14], "species'_gain_of_bader_electrons_with_the_hole": 0.4, "correction_for_the_hole's_images_already_included_eV": 2.37}}, {"line": "C 1s", "atom": "C2", "which_is": "C in EtSH, bonded to 2 H, C and S", "atoms_like_it_with_itself": 1, "bond_lengths_ang": {"H": [1.09, 1.09], "C": [1.52], "S": [1.83]}, "height_over_the_clean_face's_outermost_heavy_atom_ang": 2.8, "doubt": "Its energy was slow to settle, probably as electrons drifted into a level that the hole pulls down. So every functional's value may include some or all of that transfer, and a measured line may be split, or lie higher. ", "binding_energy_eV": {"r²SCAN": 290.77, "HSE06": 290.82, "PBEsol": 290.7}, "shifts": [{"from": "free EtSH's C bonded to 2 H, C and S", "eV": {"r²SCAN": -0.77, "HSE06": -0.73, "PBEsol": -0.88}, "initial-state_part_in_r²SCAN_eV": 1.13, "final-state_part_in_r²SCAN_eV": -1.9}], "in_r²SCAN": {"bader_charge_without_and_with_the_hole_e": [-0.12, -1.08], "species'_gain_of_bader_electrons_with_the_hole": 0.29, "correction_for_the_hole's_images_already_included_eV": 2.58}}, {"line": "C 1s", "atom": "C3", "which_is": "C in EtSH, bonded to 3 H and C", "atoms_like_it_with_itself": 1, "bond_lengths_ang": {"H": [1.09, 1.09, 1.09], "C": [1.52]}, "height_over_the_clean_face's_outermost_heavy_atom_ang": 3.4, "binding_energy_eV": {"r²SCAN": 290.36, "HSE06": 290.36, "PBEsol": 290.3}, "shifts": [{"from": "free EtSH's C bonded to 3 H and C", "eV": {"r²SCAN": -0.54, "HSE06": -0.55, "PBEsol": -0.62}, "initial-state_part_in_r²SCAN_eV": 0.93, "final-state_part_in_r²SCAN_eV": -1.47}], "in_r²SCAN": {"bader_charge_without_and_with_the_hole_e": [0.02, -1.11], "species'_gain_of_bader_electrons_with_the_hole": 0.17, "correction_for_the_hole's_images_already_included_eV": 2.78}}, {"line": "Ga 2p3/2", "atom": "Ga4", "which_is": "surface Ga bonded to 3 As, and to S of the species", "atoms_like_it_with_itself": 1, "bond_lengths_ang": {"As": [2.44, 2.45, 2.45], "species S": [2.5]}, "height_over_the_clean_face's_outermost_heavy_atom_ang": -0.4, "binding_energy_eV": {"r²SCAN": 1121.9, "HSE06": 1121.94, "PBEsol": 1121.74}, "shifts": [{"from": "the substrate's own line", "eV": {"r²SCAN": 0.08, "HSE06": 0.1, "PBEsol": 0.08}, "initial-state_part_in_r²SCAN_eV": -0.13, "final-state_part_in_r²SCAN_eV": 0.21}], "in_r²SCAN": {"bader_charge_without_and_with_the_hole_e": [0.74, 0.68], "correction_for_the_hole's_images_already_included_eV": 2.15}}], "agreement_of_the_functionals": {"shifts_whose_sign_they_agree_on": 3, "shifts_whose_sign_they_disagree_on": 0, "other_shifts_within_0.1_eV_of_zero_in_one_or_more": 1, "their_mean_span": "0.09 eV, or 18% of the shifts' mean size"}, "clean_face's_top_atoms'_binding_energies_in_r²SCAN_eV": ["Ga bonded to 3 As, 0.7 Å deep: 1122.11"], "structure": {"about": "In Å, with z along the outward normal. The atoms with lines are numbered, and the rest of the species and the slab's nearest atoms follow.", "cell_ang": [[11.98, 0.0, 0.0], [0.0, 11.295, 0.0], [0.0, 0.0, 23.0]], "atoms": ["S1 0.00 0.00 0.00", "C2 1.15 0.76 1.21", "C3 0.49 1.97 1.84", "Ga4 0.10 1.53 -1.97", "H 1.16 2.41 2.58", "H 0.26 2.73 1.09", "H -0.44 1.70 2.35", "H 2.06 1.03 0.68", "H 1.37 -0.02 1.94", "H 0.84 -0.97 -0.47", "As 0.09 -0.11 -3.78", "As -1.89 2.89 -1.55", "As 2.10 2.89 -1.56", "As 2.09 -2.81 -1.59", "As -1.91 -2.78 -1.57", "Ga 2.07 -1.55 -3.73", "Ga 0.07 -3.98 -2.24"]}, "run_times": ["the ground state of a slab in VASP, in PBEsol and then r²SCAN, with its answer to a field (69 atoms): 1,183 s on 16 vCPUs (AMD EPYC).", "the ground state of a slab in VASP, in PBEsol and then r²SCAN and then HSE06 (69 atoms): 1,680 s on 16 vCPUs (AMD EPYC).", "a core hole of a slab in VASP, in PBEsol and then r²SCAN, 4 runs (69 atoms): 333 to 832 s each on 16 vCPUs (AMD EPYC).", "a core hole of a slab in VASP, in PBEsol and then r²SCAN and then HSE06, 4 runs (69 atoms): 657 to 1,211 s each on 16 vCPUs (AMD EPYC, Intel Xeon)."]}